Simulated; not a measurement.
{"formula": "FeCoAl2", "space_group": "P4/mmm", "property": "magnetocrystalline anisotropy and orbital moments", "method": {"name": "r²SCAN with spin–orbit coupling, in the projected form, by second variation, summed by tetrahedra", "program": "dft", "known_error": "On 20 ferromagnetic metals in our tests, given their measured structures and orders, it had the measured easy direction for 16 and the anisotropy constant within a factor of two for 10, but another order can reverse its sign. r²SCAN has no unique form for spins that can tilt. On 60 random magnets with small cells, in the DFT code but with smearing, older PAW data and coarser k-meshes, the spin–orbit part in its multicollinear form, which we trust less, differed from the projected form's by a median of 21%, and had the other sign for 6. In the projected form, second variation came within 10% of self-consistent runs for 56 of the 58 of those that had both."}, "notes": ["In the calculated order, spins are opposed in all of the Co–Co pairs at 2.78 Å and in all of the Fe–Fe pairs at 2.78 Å. The real crystal's pattern can be another.", "The anisotropy is for 0 K, and includes the dipolar energy. We haven't tested the orbital moments against measurements.", "The remaining notes are on the crystal's structure and ground state.", "r²SCAN puts the magnetic metals Cr, Fe and Co too low in energy beside many of their compounds, so one that has been made can seem unstable, most of all where that element is among its competing phases.", "r²SCAN can give a metal moments that are too large, or that the real one lacks, and can choose the wrong order."], "values": {"anisotropy_constant_MJ_per_m3": -0.066, "anisotropy_energy_meV_per_magnetic_atom": -0.0098, "easy_plane_at_right_angles_to": "c", "direction_is_clear_of_the_k_point_error": true, "orbital_moments_μB": {"spins along c": {"Fe": 0.043, "Co": 0.026}, "spins along a": {"Fe": 0.044, "Co": 0.03}}}, "structure": {"cell": {"a": 2.781, "c": 6.177}, "sites": [["Fe", "1a", 0, 0, 0], ["Co", "1b", 0, 0, 0.5], ["Al", "2h", 0.5, 0.5, 0.2642]], "relaxed_in": "r²SCAN", "starting_structure": "a calculated one from the Alexandria database"}, "ground_state": {"method": "r²SCAN", "program": "dft", "energy_above_hull_meV_per_atom": 15, "magnetic_order": "antiferromagnetic"}, "notes_on_the_results": {"notes": ["Spin–orbit coupling is added to the collinear state by second variation. In r²SCAN the spin moments within atomic spheres are Fe ±2.09, Co ±0.71 μB. The magnetic atoms are taken to be those of Fe and Co.", "The spins lie in the plane at right angles to c. Along c they cost 0.0098 meV per magnetic atom more, so K = −0.066 MJ/m³, to within about 0.019 from the k-points and how they are summed.", "In meV per magnetic atom, the energy along a less that along c is made of −0.0240 from spin–orbit coupling in second variation with smearing, +0.0001 from removing the smearing and +0.0142 from the dipolar fields between the atoms (without a sample's shape). Half the change in each element's spin–orbit energy is Fe −0.0390, Co +0.0191, Al −0.0039. That splits what two elements cause together equally between them, and would add up to the first part if second order were exact.", "Orbital moments are means over a site's atoms, projected on orthogonalised (Löwdin) atomic orbitals, in second variation, and positive where parallel to the atom's spin.", "The dipolar part is summed over the spin density of the run without spin–orbit coupling. It leaves out each atom's field on itself, taking an atom to be all the points that lie nearest to it. With touching spheres as the atoms, it would be +0.0123 meV per magnetic atom, in place of +0.0142.", "In its projected form, r²SCAN sees the spin density only along the direction that is being tested, so a tilt of the spins away from that direction has no exchange field.", "The finest k-mesh has 3,456 points. The directions' energies are summed on it by tetrahedra, which have no smearing but converge more slowly with the k-mesh. The density, the spin and orbital moments and the elements' shares have a Gaussian smearing of 0.1 eV. The PAW data and the cutoff, of 561 eV, are the defaults of the DFT code."]}, "run_times": {"this_property": ["r²SCAN single point (8 atoms, 432 k-points, spin-polarised): 7 s on 4 vCPUs (Intel Xeon).", "NumPy and SciPy, dipolar sum over the spin density: 2 s on 4 vCPUs (Intel Xeon).", "r²SCAN single point with force-theorem magnetic anisotropy, continued from the converged state (8 atoms, 432 k-points, 3,456-point k-mesh for the non-self-consistent bands, spin-polarised): 64 s on 4 vCPUs (Intel Xeon).", "Together these used 4.9 vCPU-minutes."]}}